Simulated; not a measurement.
{"formula": "CoAs3", "space_group": "Im-3", "property": "the elastic constants, and the bulk, shear and Young's moduli, in a hybrid", "method": {"name": "small strains in a hybrid, starting from the crystal as relaxed in r²SCANh", "program": "dft", "run_in": "r²SCANh", "as_run": ["The DFT code strained the relaxed crystal in r²SCANh. Its stresses aren't corrected for its coarse k-mesh, since r²SCAN's gap is so narrow that a strain may close it."], "in_general": "The crystal is strained slightly along each independent direction, in the hybrid that relaxed it and its own magnetic order. Each cell's atoms are relaxed on a coarse k-mesh, and r²SCAN's change of stress on a fine one corrects for that, except in a magnetic or correlated insulator, or where a strain nearly closes r²SCAN's gap. The moduli are Hill's means at 0 K. The DFT code relaxes the crystal and each strained cell's atoms, and gives the stresses. Our own scripts combine them and fit the constants."}, "caution": "Some of these results are doubtful; see the notes after them.", "structure": {"cell": {"a": 8.172}, "sites": [["Co", "8c", 0.25, 0.25, 0.25], ["As", "24g", 0, 0.1502, 0.3425]], "relaxed_in": "r²SCANh", "starting_structure": "a measured one from the Crystallography Open Database"}, "values": {"bulk_modulus_in_GPa": 127, "shear_modulus_in_GPa": 103, "Young's_modulus_in_GPa": 243}, "notes_on_the_results": {"notes": ["The DFT code strained the relaxed crystal in r²SCANh. Its stresses aren't corrected for its coarse k-mesh, since r²SCAN's gap is so narrow that a strain may close it.", "Elastic constants in GPa (atoms relaxed under strains of about 1%): C₁₁ = 282, C₁₂ = 49.2, C₄₄ = 94.5.", "A polycrystal, by Hill's mean: bulk modulus 127 GPa, shear modulus 103 GPa, Young's modulus 243 GPa, Poisson's ratio 0.18."]}, "run_times": {"this_calculation": ["r²SCANh relaxation in a fixed cell for the elastic constants, 3 runs (16 atoms, 3×3×3 k-mesh): from 66 s (2 steps) to 4.9 min (5 steps) on 16 vCPUs (AMD EPYC), summing to 10 min."]}}